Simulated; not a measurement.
{"formula": "FeCo4Ga", "space_group": "C2/m", "property": "orbital make-up of the electronic states", "method": {"name": "r²SCAN, with Löwdin's projections of the states", "program": "our DFT code", "known_error": "In our tests on 61 crystals, our DFT code and VASP agreed within 0.05 eV on a centre and 1 point on a share nine times in ten, but another choice of orbitals often changes a share by 10 to 60% of itself, and typically moves a centre by 0.1 eV, or by 0.3 for an early metal's d and 0.7 for a metal's p."}, "notes": ["Our DFT code projects the states on free atoms' orbitals, made orthogonal by Löwdin's method, and our own script averages over energy, so counts and shares are approximate.", "A shell's centre is the mean energy of the middle 80% of its filled states, over all its element's atoms, and its marks are the means around their 10% and 90% points. Its count includes its share of the bonds, so a formally empty shell has one too.", "Energies are from the Fermi level, and states are counted down to −12 eV, or −17 for Ga 4s and Ga 4p. A shell may have gaps between its marks, so its centre is a mean and needn't be a level. Weight in a distant band can pull a mark far out, and the centre too.", "Densities of states are of both spins, and are converged to about 5%, except beside narrow peaks and in dips. Those at the Fermi level are averaged over about 0.1 eV, so beside a steep edge they take in its tail.", "The rest of the states lies in shells that aren't named, such as most elements' outer s, or in no orbital, as between the atoms. Most metals' empty p shells aren't projected on, so their neighbours' counts and shares take in part of that weight.", "The remaining notes are on the crystal's structure and ground state.", "r²SCAN puts the magnetic metals Cr, Fe and Co too low in energy beside many of their compounds, so one that has been made can seem unstable, most of all where that element is among its competing phases.", "r²SCAN can give a metal moments that are too large, or that the real one lacks, and can choose the wrong order."], "structure": {"cell": {"a": 8.962, "b": 2.889, "c": 5.592, "beta": 107.95}, "sites": [["Fe", "2a", 0, 0, 0], ["Co", "4i", 0.3296, 0, 0.1577], ["Co", "4i", 0.3293, 0, 0.6694], ["Ga", "2c", 0, 0, 0.5]], "relaxed_in": "r²SCAN", "starting_structure": "a calculated one from the Alexandria database"}, "values": {"filled_shells": {"Fe 3d": {"electrons_per_atom": 6.7, "centre_eV": -3.32, "lower_mark_eV": -5.3, "upper_mark_eV": -1.5}, "Co 3d": {"electrons_per_atom": 7.8, "centre_eV": -2.92, "lower_mark_eV": -4.9, "upper_mark_eV": -1.1}, "Ga 4s": {"electrons_per_atom": 1.2, "centre_eV": -7.83, "lower_mark_eV": -10.4, "upper_mark_eV": -3.0}, "Ga 4p": {"electrons_per_atom": 2.8, "centre_eV": -4.42, "lower_mark_eV": -7.9, "upper_mark_eV": -1.3}}, "states_at_the_fermi_level_per_eV_per_atom": 0.68, "mean_states_per_eV_per_atom_in_ranges_from_the_fermi_level": {"−1.5 to 0 eV": 0.66, "−0.3 to 0 eV": 0.59, "0 to 0.3 eV": 0.77, "0 to 1.5 eV": 0.99}, "shares_at_the_fermi_level_percent": {"Co 3d": 79, "Fe 3d": 6, "Ga 4p": 5, "Ga 4s": 1, "the rest": 9}, "states_at_the_fermi_level_per_eV_per_atom_of_its_element": {"Fe 3d": 0.23, "Co 3d": 0.81, "Ga 4s": 0.049, "Ga 4p": 0.22}}, "ground_state": {"method": "r²SCAN", "program": "our DFT code", "energy_above_hull_meV_per_atom": 55, "magnetic_order": "ferromagnetic"}, "notes_on_the_results": {"notes": ["Within 1.5 eV of the Fermi level the density of states, per eV and atom and averaged over about 0.1 eV, is highest (1.75) at +1.15 eV. Within 1.5 eV of the Fermi level it is lowest (0.48) at −0.80 eV."]}, "run_times": {"this_property": ["Our DFT code, r²SCAN single point with density of states (6 atoms, 1,183 k-points, 7,488-point k-mesh for the density of states, spin-polarised): 79 s on 16 vCPUs (AMD EPYC)."]}}